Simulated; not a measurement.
{"material": "amorphous Ge₄₅Se₅₅", "family": "infrared chalcogenide glasses", "design": {"base": "Ge", "second": "Se", "second_percent": 55, "third": null, "third_percent": 0, "fourth": null, "fourth_percent": 0}, "nominal_atomic_percent": {"Ge": 45.0, "Se": 55.0}, "method": "One cell of this glass, which learned potentials quenched from the melt and DFT then relaxed. One cell's values scatter about the glass's. The melts were cooled under a load, which was chosen to bring six trial glasses near their measured densities. So fast a quench leaves more disorder than a real glass has, and the composition may really crystallise or unmix. VASP then calculated the cells in r²SCAN+rVV10 at one k-point, without spin. A cell counts as relaxed if no force is over 0.15 eV/Å. A learned potential proposes how the ions follow a strain or a field, and directions in which it slides are pinned. That can leave one cell's modulus a fifth too high. The moduli are Voigt's averages, an upper bound. Neighbours are counted within 0.4 Å of the sum of their covalent radii but not across four-membered rings, and their means are over the atoms. The mean bond length averages each kind of bond's median. The formation energy is from the elements' crystals and molecules, whose runs had their own cutoff and k-meshes, with no correction. The electrons' responses are plain r²SCAN's. The spectrum is of independent electrons on a finer mesh, with the empty bands raised by HSE06's shift. Tauc's line is fitted where α is 100,000 to 400,000 per cm. The index is at 1550 nm, from that spectrum alone. The index leaves out the defects' absorption, below the Tauc gap or under 0.25 eV in r²SCAN. A nearly gapless cell's index can be a fifth from the others'.", "check_against_measurements": {"summary": "Against measurements on chalcogenide films and glasses, this method's mean error, and its root-mean-square error in a change, were: density 3% low and 4% (32 cases, and 1 with no value); Young's modulus 14% low and 20% (32 cases); index 7% high and 11% (18 cases); dielectric constant κ 4% high and 24% (8 cases, and 2 with no value); Tauc gap 22% low and 29% (27 cases). Over amorphous materials of all sorts, they were 1% high and 2% for 50 bond lengths, and 1% high and 13% for 53 coordination numbers. Between like materials the Tauc gap did no better than predicting no change. There were too few cases to judge dielectric constant κ. No formation energy or thermal conductivity was compared.", "properties": {"density": {"bar": "met", "least_change_taken_as_resolved": "10%"}, "Young's modulus": {"bar": "missed, with an error in a change of 20%, against a bar of 13% and 44% for predicting no change", "least_change_taken_as_resolved": "22%"}, "refractive index": {"bar": "missed, with an error in a change of 11%, against a bar of 3.5% and 22% for predicting no change", "least_change_taken_as_resolved": "13%"}, "mean bond length": {"bar": "missed, with an error in a change of 2.7% among films, against a bar of 2% and 22% for predicting no change", "least_change_taken_as_resolved": "4%"}, "mean coordination number": {"bar": "missed, with an error in a change of 13% (15% among films), against a bar of 10% and 69% for predicting no change", "least_change_taken_as_resolved": "17%"}}, "failed": {"Tauc gap, between like materials": "an error in a change of 29%, against a bar of 9% and 24% for predicting no change"}}, "atoms_in_the_cell": {"Ge": 45, "Se": 55}, "density_g_per_cm3": 4.66, "youngs_modulus_gpa": 27.874, "mean_coordination": 2.92, "mean_bond_length_angstrom": 2.477, "formation_energy_ev_per_atom": -0.153, "static_dielectric_constant": 22.332, "refractive_index": 3.182, "tauc_gap_ev": 1.218, "bulk_modulus_gpa": 21.892, "shear_modulus_gpa": 10.822, "electronic_dielectric_constant": 12.329, "hse06_gap_between_levels_at_gamma_ev": 0.746, "failures": [], "structure_from_the_learned_potential": {"cubic_cell_side_angstrom": 13.895, "positions_angstrom": {"Ge": [[11.143, 5.011, 9.644], [0.862, 5.859, 2.341], [1.064, 12.126, 1.599], [10.59, 8.235, 5.809], [4.487, 7.278, 6.509], [2.038, 8.694, 4.327], [7.88, 4.364, 8.08], [0.155, 2.873, 13.854], [6.463, 7.887, 4.083], [7.202, 0.435, 8.488], [13.19, 7.434, 12.136], [0.659, 5.688, 5.573], [12.876, 12.522, 13.697], [0.785, 4.62, 9.958], [2.296, 1.923, 3.281], [7.866, 2.06, 1.754], [13.782, 11.727, 3.743], [0.944, 13.468, 6.573], [9.993, 0.292, 13.336], [6.05, 10.486, 9.381], [0.649, 2.856, 6.649], [13.438, 2.177, 3.521], [7.93, 6.534, 11.113], [9.48, 0.128, 9.743], [10.121, 4.831, 3.252], [10.374, 12.572, 3.195], [13.373, 2.744, 11.358], [2.954, 13.541, 2.365], [3.859, 7.503, 10.095], [6.732, 8.756, 11.223], [10.418, 10.816, 8.501], [12.6, 9.505, 8.777], [8.839, 8.691, 4.103], [11.566, 4.258, 6.26], [5.541, 4.405, 2.032], [8.403, 3.351, 12.512], [5.141, 0.047, 9.915], [5.918, 0.48, 4.434], [3.161, 0.958, 13.02], [8.385, 11.477, 6.255], [1.182, 8.696, 0.393], [2.636, 11.623, 10.506], [13.23, 10.794, 11.784], [7.834, 8.011, 0.622], [1.729, 1.371, 9.747]], "Se": [[8.729, 6.092, 13.344], [5.404, 6.497, 8.556], [8.118, 0.677, 11.913], [2.109, 7.404, 6.755], [12.763, 8.511, 0.51], [13.034, 13.816, 4.774], [0.919, 10.518, 5.53], [4.403, 1.928, 11.211], [4.676, 2.572, 3.526], [13.556, 1.092, 8.165], [2.318, 4.895, 3.894], [5.269, 11.989, 11.309], [13.647, 7.415, 3.766], [1.375, 13.637, 12.086], [11.596, 9.13, 11.125], [2.535, 2.982, 0.289], [7.713, 3.793, 3.39], [2.503, 1.415, 5.769], [13.094, 6.018, 8.757], [10.085, 2.174, 0.925], [7.916, 9.809, 13.014], [9.063, 11.635, 10.27], [13.693, 11.643, 9.577], [10.896, 2.714, 4.422], [4.778, 7.867, 12.251], [6.969, 4.379, 10.558], [9.658, 5.85, 5.592], [8.702, 9.33, 7.362], [5.699, 5.826, 5.054], [7.41, 13.81, 2.45], [3.633, 9.593, 8.938], [2.435, 10.097, 1.761], [9.72, 8.111, 2.012], [5.128, 9.339, 5.472], [2.291, 6.047, 11.114], [11.762, 10.55, 3.362], [11.856, 0.228, 11.928], [5.751, 7.925, 1.791], [13.019, 4.555, 1.413], [13.266, 1.03, 1.322], [6.336, 2.839, 0.1], [4.262, 12.548, 4.047], [11.47, 4.294, 11.838], [6.608, 2.381, 7.281], [10.304, 12.125, 0.614], [10.247, 3.229, 8.308], [3.143, 13.353, 8.616], [2.281, 6.61, 0.623], [6.421, 12.59, 6.913], [2.282, 3.743, 8.285], [10.36, 12.6, 6.819], [9.689, 6.866, 9.503], [8.19, 11.053, 3.894], [4.519, 13.609, 0.546], [1.306, 9.296, 11.955]]}}, "structure_relaxed_by_dft": {"cubic_cell_side_angstrom": 13.946, "positions_angstrom": {"Ge": [[11.109, 5.095, 9.728], [0.807, 5.881, 2.42], [1.159, 12.183, 1.392], [10.821, 8.411, 5.788], [4.513, 7.39, 6.564], [2.106, 8.665, 4.133], [7.908, 4.358, 8.078], [13.938, 2.748, 0.099], [6.601, 7.902, 4.158], [7.174, 0.398, 8.522], [13.233, 7.446, 12.13], [0.742, 5.715, 5.847], [12.866, 12.706, 13.824], [0.676, 4.501, 9.549], [2.374, 1.807, 3.323], [7.884, 2.223, 1.766], [13.906, 11.792, 3.579], [0.743, 13.211, 6.727], [9.94, 0.415, 13.41], [6.135, 10.463, 9.464], [0.589, 2.486, 6.417], [13.43, 2.037, 3.814], [7.926, 6.578, 11.178], [9.425, 0.165, 9.812], [10.305, 4.841, 3.345], [10.427, 12.658, 3.212], [13.156, 2.572, 11.549], [3.052, 13.561, 2.254], [3.747, 7.495, 10.145], [6.634, 8.725, 11.358], [10.514, 10.96, 8.569], [12.695, 9.6, 8.815], [8.961, 8.745, 4.126], [11.86, 4.253, 6.457], [5.587, 4.526, 2.451], [8.376, 3.416, 12.573], [5.139, 0.011, 9.938], [5.979, 0.352, 4.334], [3.162, 1.113, 12.972], [8.395, 11.539, 6.291], [1.209, 8.685, 0.37], [2.719, 11.544, 10.632], [13.28, 10.823, 11.936], [7.909, 7.986, 0.662], [1.831, 1.338, 9.73]], "Se": [[8.858, 6.145, 13.369], [5.386, 6.602, 8.616], [8.033, 0.704, 12.026], [2.14, 7.627, 6.708], [12.818, 8.638, 0.43], [12.98, 13.71, 4.857], [1.07, 10.603, 5.321], [4.538, 1.976, 11.201], [4.689, 2.507, 3.782], [13.632, 1.098, 8.277], [2.203, 4.826, 4.007], [5.378, 12.029, 11.35], [13.735, 7.608, 3.671], [1.316, 0.032, 11.94], [11.644, 9.19, 11.132], [2.409, 3.0, 0.314], [7.855, 3.776, 3.578], [2.433, 0.953, 5.776], [12.952, 6.173, 8.689], [10.099, 2.366, 0.871], [7.821, 9.812, 13.132], [9.177, 11.707, 10.405], [13.85, 11.665, 9.687], [11.051, 2.688, 4.569], [4.685, 7.718, 12.314], [6.994, 4.427, 10.578], [10.052, 5.93, 5.692], [8.858, 9.415, 7.383], [5.807, 5.88, 5.204], [7.476, 0.018, 2.315], [3.631, 9.678, 9.039], [2.522, 10.12, 1.65], [9.828, 8.113, 2.042], [5.283, 9.397, 5.499], [2.155, 5.899, 10.867], [11.839, 10.63, 3.292], [11.808, 0.339, 11.942], [5.857, 7.836, 1.872], [13.018, 4.569, 1.445], [13.212, 0.898, 1.516], [6.308, 3.145, 0.236], [4.433, 12.446, 3.807], [11.433, 4.392, 11.941], [6.678, 2.362, 7.29], [10.293, 12.277, 0.598], [10.302, 3.266, 8.403], [3.116, 13.254, 8.704], [2.268, 6.581, 0.682], [6.37, 12.541, 7.001], [2.054, 4.125, 7.514], [10.289, 12.794, 6.914], [9.635, 6.941, 9.552], [8.249, 11.113, 3.905], [4.512, 13.699, 0.36], [1.302, 9.204, 11.956]]}}, "run_times": ["melt and quench on a learned NEP in LAMMPS, and an anneal on PET-MAD-S 1.6, 6 runs (100 atoms): 1,079 to 1,331 s each on 4 vCPUs (AMD EPYC).", "r²SCAN+rVV10 relaxation in VASP, 6 runs (100 atoms): 503 to 669 s each on 16 vCPUs (AMD EPYC, Intel Xeon).", "r²SCAN response to a field in VASP, 4 runs (100 atoms): 1,358 to 2,165 s each on 16 vCPUs (AMD EPYC, Intel Xeon).", "r²SCAN+rVV10 force constants in VASP, 4 runs (100 atoms): 426 to 824 s each on 16 vCPUs (AMD EPYC, Intel Xeon).", "r²SCAN+rVV10 elastic constants in VASP, 6 runs (100 atoms): 595 to 1,109 s each on 16 vCPUs (AMD EPYC).", "HSE06 levels in VASP, 4 runs (100 atoms): 145 to 193 s each on 16 vCPUs (AMD EPYC).", "r²SCAN optical spectrum in VASP, 4 runs (100 atoms): 332 to 570 s each on 16 vCPUs (AMD EPYC)."]}